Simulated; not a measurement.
{"formula": "C12H14N4O6", "space_group": "P-1", "property": "band gap", "method": {"name": "HSE06, without phonons or spin–orbit coupling, but for the values that name the coupling", "program": "dft", "known_error": ""}, "notes": ["HSE06's band edges were sought on its k-mesh, at points where the ground state's bands lie at or near their edges, and where its own levels pointed to a narrower gap. So a place that symmetry doesn't fix is usually taken from those bands, and is only rough.", "Coordinates of k are in the reciprocal axes of the conventional cell."], "values": {"band_gap_eV": 3.63, "gap_type": "indirect", "valence_top_at": "Γ", "conduction_bottom_at": "zone-boundary point k = (0.5, 0.5, 0.5)", "least_direct_gap_eV": 3.76, "least_direct_gap_at": "near k = (0.47, 0.17, 0.25)", "band_gap_with_spin_orbit_eV": 3.63}, "structure": {"cell": {"a": 7.616, "b": 7.906, "c": 11.952, "alpha": 78.5, "beta": 77.62, "gamma": 70.61}, "sites": [["C", "2i", 0.0212, 0.3926, 0.3031], ["C", "2i", 0.0261, 0.7366, 0.492], ["C", "2i", 0.0776, 0.2608, 0.3984], ["C", "2i", 0.1335, 0.7287, 0.9373], ["C", "2i", 0.1421, 0.8307, 0.8182], ["C", "2i", 0.2152, 0.0299, 0.516], ["C", "2i", 0.2184, 0.3244, 0.7521], ["C", "2i", 0.2297, 0.7289, 0.0181], ["C", "2i", 0.2531, 0.4628, 0.5524], ["C", "2i", 0.2945, 0.6063, 0.3491], ["C", "2i", 0.3457, 0.8492, 0.0055], ["C", "2i", 0.3861, 0.0532, 0.313], ["H", "2i", 0.017, 0.0359, 0.7184], ["H", "2i", 0.0485, 0.6375, 0.9522], ["H", "2i", 0.1156, 0.3409, 0.8306], ["H", "2i", 0.1985, 0.6301, 0.2881], ["H", "2i", 0.2253, 0.6353, 0.0975], ["H", "2i", 0.2389, 0.1944, 0.7261], ["H", "2i", 0.3171, 0.9068, 0.5473], ["H", "2i", 0.3307, 0.0317, 0.2421], ["H", "2i", 0.3511, 0.3322, 0.7674], ["H", "2i", 0.359, 0.7147, 0.3306], ["H", "2i", 0.4039, 0.4773, 0.3421], ["H", "2i", 0.4563, 0.1572, 0.2823], ["H", "2i", 0.4841, 0.9284, 0.3475], ["H", "2i", 0.4762, 0.1038, 0.9217], ["O", "2i", 0.0007, 0.9796, 0.8036], ["O", "2i", 0.1024, 0.3951, 0.2024], ["O", "2i", 0.2662, 0.7684, 0.7408], ["O", "2i", 0.3495, 0.9738, 0.9252], ["O", "2i", 0.3962, 0.3364, 0.5333], ["O", "2i", 0.4464, 0.8105, 0.0894], ["N", "2i", 0.0583, 0.1196, 0.5815], ["N", "2i", 0.1448, 0.4704, 0.6626], ["N", "2i", 0.1895, 0.6025, 0.4663], ["N", "2i", 0.232, 0.1095, 0.4061]], "relaxed_in": "r²SCAN+rVV10", "starting_structure": "a measured one from the Crystallography Open Database"}, "ground_state": {"method": "r²SCAN+rVV10", "program": "dft", "energy_above_hull_meV_per_atom": 200, "band_gap_eV": 2.8, "magnetic_order": "none"}, "notes_on_the_results": {"notes": ["Spin–orbit coupling doesn't change the gap in r²SCAN on this structure, and so is taken not to change HSE06's.", "The remaining notes are on the crystal's structure and ground state.", "Its volume ends 7% smaller than in the measured structure from which it began. The calculation leaves out thermal and zero-point expansion."]}, "run_times": {"this_property": ["HSE06 single point with band energies (72 atoms, 18 k-points, bands at 7 k-points): 48 s on 32 vCPUs (Intel Xeon).", "r²SCAN single point, 2 runs (72 atoms): 12 s (18 k-points) and 59 s (75 k-points) on 16 vCPUs (Intel Xeon).", "r²SCAN single point with band energies, 2 runs (72 atoms, 18 k-points): 29 s (bands at 60 k-points) and 38 s (bands at 88 k-points) on 16 vCPUs.", "r²SCAN+SOC single point with band energies (72 atoms, 18 k-points, with a search for the band edges over many further k-points): 29 s on 16 vCPUs (Intel Xeon).", "Together these used 70 vCPU-minutes.", "Of these, the runs added for a study of the band edges with spin–orbit coupling (methods run: r²SCAN, r²SCAN+SOC) used 45 vCPU-minutes.", "A calculation may also rest on runs that weren't added for it."]}}